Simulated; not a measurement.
{"title": "On fluorinated α-Al₂O₃(0001), with 10.2 F per nm², AlCl(CH₃)₂ hands one CH₃ to one Al atom that has 2 already, and leaves with one of the surface's halogen atoms", "sort": "barrier of a ligand exchange", "process": "A model of a step in thermal atomic layer etching. Materials and reagents are varied systematically, so this pair needn't be a known or workable etch.", "equation": "F* + AlCl(CH₃)₂ → CH₃* + AlFCl(CH₃)", "notation": "A star marks what is bound to the surface. Each gas is the one written molecule, though some would condense or form dimers, as those of Al and Ga do strongly.", "surface": "fluorinated α-Al₂O₃(0001), with 10.2 F per nm². The reacting atom is one of the top Al atoms, chosen for its bonds to F. Before any exchange it has 2 O and 2 F as neighbours, of which 1 F is terminal. Only paths that hand the ligand to that atom were searched. It already carries 2 CH₃ in place of as many of the surface's F, in the lowest form that a search with the potential and DFT's relaxations found. That state may be metastable, since DFT met a form 2.03 eV lower in which a ligand was no longer bonded to the reacting atom.", "series": [{"series": "On fluorides and fluorinated surfaces, AlCl(CH₃)₂ hands one CH₃ to a metal atom that has 2 already, and leaves with one of the surface's halogen atoms", "what_changes": "the surface", "here": "fluorinated α-Al₂O₃(0001), with 10.2 F per nm²"}, {"series": "On fluorinated α-Al₂O₃(0001), with 10.2 F per nm², AlCl(CH₃)₂ hands one CH₃ after another to one Al atom", "what_changes": "the number that the atom has already", "here": 2}], "method": {"slab": "The slab was cut from the bulk crystal, with 4 Al–O₃–Al layers, of which the lowest is held. Some of the top layer's O were each exchanged for two F, at places that were sought with the learned potential PET-MAD and ranked in r²SCAN+rVV10. Its back has the same ending, which is held too. For this record DFT relaxed all but the 42 held atoms of the slab's 160 (Al₅₆C₂H₆O₇₀F₂₆), in a periodic cell of 12.58 by 12.58 Å at 120° (1.37 nm²) that is 27.5 Å high.", "dft": "Plane-wave PAW DFT, with a cutoff of 570 eV (around which the plane waves fade out), the Γ point alone, Gaussian smearing of 0.02 eV and a dipole correction. Each gas is one molecule in a box, at the same cutoff. Structures were converged on r²SCAN+rVV10's own forces, to 0.03 eV/Å unless a doubt says otherwise, by our optimiser, in which a learned potential only chooses the next point. Each energy is then a single point with a search for lower electronic states, magnetic ones included. The values in HSE06-D3(BJ), rev-vdW-DF2, RPBE and ωB97M-V are such single points on r²SCAN+rVV10's structures, and not those methods' own minima or saddles. RPBE has no dispersion term, so can put a state that dispersion binds, as it does a large adsorbed molecule, far too high.", "search": "Paths were searched with the potential PET-MAD (PET-MAD-S 1.6, learned from r²SCAN without spin), with D3(BJ) added. From 32 choices of reacting atoms it relaxed 223 poses with the bonds half made, tried to climb from 40 of them to saddles, and drove the bonds from 20 other starts, and found 16 paths, repeats included. The choices were of these sorts: Al goes to a terminal F that isn't bonded to that Al atom; Al goes to a bridging F that isn't bonded to that Al atom. 4 of the lowest paths were then tried in DFT. The record gives one that runs downhill from the gas if there is one, and otherwise the lowest, preferring those without side reactions. Each saddle has a negative curvature in DFT, and was followed down on both sides. A lower path, or another reaction altogether, may exist. Any barrier between the gas and the path's start wasn't searched for in DFT. Where a path's products lie above its saddle, it was ranked mostly by their energy in the potential.", "zero_point_terms": "They are harmonic, from the vibrations of 16 atoms at and around the reacting bonds, with all the others held. None is given for a value whose free molecule isn't wholly among those atoms.", "warnings": "The optimiser's points go through the program's interface for dynamics, which can warn of a trajectory's energy whenever the search jumps to an unrelated structure. A real change of electronic state at a given structure shows against its single point, and is then listed as a doubt."}, "known_errors": ["This sort missed our check against the temperatures at which chlorosilanes begin to exchange Cl for F on fluoride powders, which tests only an order. Over 14 cases, the path's highest point over the free reagent in r²SCAN+rVV10 put 16 of 22 like pairs (73%) in the measured order, where the mark was 75% and chance gives 50%. No other reagent or sort of surface was tested. Si(CH₃)₄, which doesn't react, lay above SiCl₄ on 5 of the 5 fluorides that have both values, where the mark was 5 of 6. No single step's measured barrier was found.", "A search with twice the effort and another seed led DFT to a highest saddle or a product over 0.1 eV lower in 8 of 28 repeated cases (by up to 1.19 eV), and to another sort of outcome in 3. On bare oxides alone, it found a lower one in 4 of 7. A finer k-mesh changed 14 cases' energies by 0.003 eV on average (0.4% of their mean size), and by at most 0.01.", "Molecules and crystals passed our check of the changes between like cases, against measured or tabulated enthalpies, which include the vibrations that these energies lack. r²SCAN+rVV10's mean errors, with their shares of the enthalpies' mean size, were 0.17 eV (5%) for 19 sublimations of halides, 0.10 eV (9%) for 13 gaseous dimers and adducts, 0.31 eV (33%) for 9 gas reactions that each exchange two to four F for Cl (half of it from InF₃ alone) and 0.33 eV (35%) for 4 reactions that form gaseous acetylacetonates. In the first two groups its values mostly lie above the enthalpies. On r²SCAN+rVV10's structures the four shares were 4, 8, 50 and 52% in HSE06-D3(BJ); 11, 10, 39 and 46% in rev-vdW-DF2; 43, 42, 41 and 53% in RPBE; 4, 5, 35 and 24% in ωB97M-V.", "Energies are electronic ones, extrapolated to no smearing, with no zero-point, thermal or entropy terms and no spin–orbit coupling. They hold for this slab and coverage, and the slab's size wasn't varied for this case.", "No deeper bound state was searched for in this case."], "doubts": ["Some of these results are doubtful; see the notes after them."], "reacting_bonds": {"site_and_mechanism": "Al goes to a terminal F that isn't bonded to that Al atom", "bonds_to_form": ["C163–Al143", "Al161–F152"], "bonds_to_break": ["Al161–C163"]}, "outcome": "One saddle was found on the path. The step's largest rise is from the adsorbed complex to the products apart.", "values": [{"quantity": "barrier", "definition": "The energy of the saddle less that of the adsorbed complex. The path itself starts 0.30 eV above the latter, and no barrier between those two was calculated.", "eV": {"r²SCAN+rVV10": 2.71, "HSE06-D3(BJ)": 2.8, "rev-vdW-DF2": 2.73, "RPBE": 3.31, "ωB97M-V": 2.68}, "agreement": "The slab's 4 methods with dispersion span 0.12 eV, or 4% of r²SCAN+rVV10's value.", "zero_point_term_to_add_eV": {"r²SCAN+rVV10": 0.02}}, {"quantity": "saddle's energy from the gas", "definition": "The energy of the saddle less that of the reactants apart. It's negative where the saddle lies below the gas's level.", "eV": {"r²SCAN+rVV10": 1.13, "HSE06-D3(BJ)": 1.19, "rev-vdW-DF2": 1.37, "RPBE": 2.75, "ωB97M-V": 1.12}, "agreement": "The slab's 4 methods with dispersion agree on the sign, and span 0.25 eV, or 22% of r²SCAN+rVV10's value. RPBE, without dispersion, has the same sign as r²SCAN+rVV10."}, {"quantity": "reverse barrier", "definition": "The energy of the saddle less that of the path's end.", "eV": {"r²SCAN+rVV10": 0.41, "HSE06-D3(BJ)": 0.39, "rev-vdW-DF2": 0.34, "RPBE": 0.34, "ωB97M-V": 0.45}, "agreement": "The slab's 4 methods with dispersion span 0.11 eV, or 27% of r²SCAN+rVV10's value.", "zero_point_term_to_add_eV": {"r²SCAN+rVV10": -0.01}}, {"quantity": "largest rise, with further reactions", "definition": "Each method's own largest rise from one state to a later one, between the reactants and the products, among the states that it calculated. In r²SCAN+rVV10 it's from the adsorbed complex to the products apart. It isn't that of the equation as written, since other bonds have changed too (in the surface after the step, Al143–C153 parted).", "eV": {"r²SCAN+rVV10": 4.85, "HSE06-D3(BJ)": 4.86, "rev-vdW-DF2": 4.58, "RPBE": 4.05, "ωB97M-V": 4.8}, "agreement": "The slab's 4 methods with dispersion span 0.28 eV, or 6% of r²SCAN+rVV10's value."}, {"quantity": "adsorption energy", "definition": "The energy of the adsorbed complex less that of the reactants apart. It's negative where the gas binds. That state is a chemically bound adduct, with Al161–F149 formed. Only places near the reacting sites were searched.", "eV": {"HSE06-D3(BJ)": -1.61, "rev-vdW-DF2": -1.37, "RPBE": -0.56, "ωB97M-V": -1.57}}, {"quantity": "reaction energy, with further reactions", "definition": "The energy of the products apart less that of the reactants apart. It's negative where the step releases energy. The surface after was relaxed from this path's end, and may not be in its lowest form. It isn't that of the equation as written, since other bonds have changed too (in the surface after the step, Al143–C153 parted).", "eV": {"r²SCAN+rVV10": 3.28, "HSE06-D3(BJ)": 3.25, "rev-vdW-DF2": 3.21, "RPBE": 3.49, "ωB97M-V": 3.24}, "agreement": "The slab's 4 methods with dispersion agree on the sign, and span 0.07 eV, or 2% of r²SCAN+rVV10's value. RPBE, without dispersion, has the same sign as r²SCAN+rVV10."}, {"quantity": "reaction energy before anything leaves", "definition": "The energy of the path's end less that of the reactants apart.", "eV": {"r²SCAN+rVV10": 0.72, "HSE06-D3(BJ)": 0.81, "rev-vdW-DF2": 1.03, "RPBE": 2.41, "ωB97M-V": 0.66}, "agreement": "The slab's 4 methods with dispersion agree on the sign, and span 0.37 eV, or 51% of r²SCAN+rVV10's value. RPBE, without dispersion, has the same sign as r²SCAN+rVV10."}, {"quantity": "desorption energy of what leaves, with further reactions", "definition": "The energy of the products apart less that of the path's end. It includes the surface's relaxation afterwards, and no barrier to it was searched for. It isn't that of the equation as written, since other bonds have changed too (in the surface after the step, Al143–C153 parted).", "eV": {"r²SCAN+rVV10": 2.56, "HSE06-D3(BJ)": 2.45, "rev-vdW-DF2": 2.19, "RPBE": 1.08, "ωB97M-V": 2.57}, "agreement": "The slab's 4 methods with dispersion agree on the sign, and span 0.38 eV, or 15% of r²SCAN+rVV10's value. RPBE, without dispersion, has the same sign as r²SCAN+rVV10."}, {"quantity": "reaction energy once the surface has settled", "definition": "The same equation's energy, with the surface after in the lowest form that a separate search found for the ligand on that atom. It was relaxed by DFT, at a cutoff of 570 eV throughout, and no path to it was calculated. This record's doubts don't cover that form.", "eV": {"r²SCAN+rVV10": 1.37, "rev-vdW-DF2": 1.23, "RPBE": 1.33, "HSE06-D3(BJ)": 1.28, "ωB97M-V": 1.31}, "agreement": "The slab's 4 methods with dispersion agree on the sign, and span 0.14 eV, or 10% of r²SCAN+rVV10's value. RPBE, without dispersion, has the same sign as r²SCAN+rVV10."}], "rate_constants": {"about": "log₁₀ of rates in s⁻¹ over one saddle at one site, by harmonic transition-state theory. Each takes its method's energies, and r²SCAN+rVV10's quantum vibrations of the atoms that the zero-point terms cover, with those under 50 cm⁻¹ raised to that. The spread is that of the methods with dispersion. It isn't the whole error, since tunnelling, other paths, anharmonic motion and the other atoms' entropy are left out. None is given where a barrier is too low for the theory, or from a molecule that the method binds by under 3kT. They haven't been checked against measurements, and aren't rates of growth or etching.", "tables": [{"of": "From the adsorbed complex over the saddle. The molecule can desorb instead, so this doesn't rank gases by how readily they react. The products lie above this saddle, so the whole step can be far slower.", "rates": [{"celsius": 150, "log10_per_second": {"r²SCAN+rVV10": -20.7, "HSE06-D3(BJ)": -21.8, "rev-vdW-DF2": -21.0, "RPBE": -27.9, "ωB97M-V": -20.4}, "spread_in_decades": 1.4}, {"celsius": 250, "log10_per_second": {"r²SCAN+rVV10": -14.5, "HSE06-D3(BJ)": -15.4, "rev-vdW-DF2": -14.7, "RPBE": -20.3, "ωB97M-V": -14.3}, "spread_in_decades": 1.1}, {"celsius": 350, "log10_per_second": {"r²SCAN+rVV10": -10.3, "HSE06-D3(BJ)": -11.1, "rev-vdW-DF2": -10.5, "RPBE": -15.2, "ωB97M-V": -10.1}, "spread_in_decades": 1.0}]}, {"of": "Backwards from the path's end over the saddle. The molecule can desorb instead, so this doesn't rank gases by how readily they react.", "rates": [{"celsius": 150, "log10_per_second": {"r²SCAN+rVV10": 7.5, "HSE06-D3(BJ)": 7.8, "rev-vdW-DF2": 8.4, "RPBE": 8.4, "ωB97M-V": 7.0}, "spread_in_decades": 1.4}, {"celsius": 250, "log10_per_second": {"r²SCAN+rVV10": 8.5, "HSE06-D3(BJ)": 8.7, "rev-vdW-DF2": 9.2, "RPBE": 9.1, "ωB97M-V": 8.1}, "spread_in_decades": 1.1}, {"celsius": 350, "log10_per_second": {"r²SCAN+rVV10": 9.1, "HSE06-D3(BJ)": 9.3, "rev-vdW-DF2": 9.7, "RPBE": 9.7, "ωB97M-V": 8.8}, "spread_in_decades": 0.9}]}]}, "notes": ["The potential also found a route to the products apart with no saddle, whose top it puts at +3.1 eV, so the gas may be able to leave without crossing this one."], "states": {"about": "All of these are r²SCAN+rVV10's, unless a key names another method. An atom's number is its place in the cell, and a bonded neighbour is any atom within about 1.3 times the sum of the covalent radii, which at a saddle can be a mere contact. Energies count from the surface before the step, with any arriving gas far away. An imaginary wavenumber is from DFT's curvature along a direction that the optimiser's model gave, so its size is a lower limit. Stiff vibrations are the harmonic ones above 1300 cm⁻¹, of the atoms around the reacting bonds alone. A slab's gap and edges are those of the whole thin slab at its k-points, surface states and underside included, so they aren't the material's own. Where a molecule has no bound empty level, its LUMO is a state of its box. The dipole is the whole cell's, and is positive where its positive end is on top.", "in_order": [{"state": "the surface before the step", "is": "a minimum", "stiff_vibrations_per_cm": [1508, 2929, 3047], "bonded_neighbours_Å": {"Al143": "O125 1.77, O130 1.77, C157 1.92, C153 2.31, H156 2.00, H154 2.00", "F152": "Al146 1.63"}, "bader_charges_e": {"Al143": 2.48, "F152": -0.87}, "gap_eV": {"r²SCAN+rVV10": 5.5, "HSE06-D3(BJ)": 6.36}, "band_edges_from_the_vacuum_eV": {"r²SCAN+rVV10": {"highest_filled": -8.6, "lowest_empty": -3.1}, "HSE06-D3(BJ)": {"highest_filled": -9.27, "lowest_empty": -2.91}}, "dipole_e_Å": 0.46}, {"state": "the arriving gas", "is": "a molecule of AlC₂H₆Cl", "lengths_Å": {"Al161–C163": 1.94}, "stiff_vibrations_per_cm": [1443, 1444, 3025, 3088, 3107], "bonded_neighbours_Å": {"Al161": "C167 1.94, C163 1.94, Cl162 2.11", "C163": "H164 1.09, H166 1.09, H165 1.09, Al161 1.94"}, "bader_charges_e": {"Al161": 2.36, "C163": -0.77}, "homo_lumo_gap_eV": {"r²SCAN+rVV10": 5.82, "HSE06-D3(BJ)": 6.49}}, {"state": "the adsorbed complex", "is": "a minimum off the path, the lowest that was found with the gas whole, which may lie at another site", "lengths_Å": {"Al161–C163": 1.93, "Al161–F149": 1.85, "Cl162–Al144": 2.31}, "stiff_vibrations_per_cm": [1441, 1448, 1515, 2924, 3013, 3042, 3092, 3095], "bonded_neighbours_Å": {"Al144": "O127 1.75, O122 1.75, F149 1.78, F135 2.05, Cl162 2.31", "F149": "Al144 1.78, Al161 1.85", "Al161": "F149 1.85, C163 1.93, C167 1.93, Cl162 2.33", "Cl162": "Al144 2.31, Al161 2.33", "C163": "H166 1.09, H165 1.09, H164 1.09, Al161 1.93"}, "bader_charges_e": {"Al144": 2.59, "F149": -0.92, "Al161": 2.41, "Cl162": -0.84, "C163": -0.79, "sum over the atoms from the gas": 0.08}, "gap_eV": {"r²SCAN+rVV10": 4.71, "HSE06-D3(BJ)": 5.55}, "dipole_e_Å": 0.99, "other_bonds_since_the_reactants": "Al144–Cl162 and F149–Al161 formed"}, {"state": "the path's start", "is": "a minimum", "energy_eV": -1.27, "lengths_Å": {"C163–Al143": 5.51, "Al161–F152": 4.5, "Al161–C163": 1.93}, "other_bonds_since_the_reactants": "Al141–Cl162 and F147–Al161 formed, and F138–Al141 parted"}, {"state": "the saddle", "is": "a saddle", "energy_eV": 1.13, "lengths_Å": {"C163–Al143": 2.17, "Al161–F152": 2.14, "Al161–C163": 2.48}, "angles_deg": {"Al161–C163–Al143": 152, "C163–Al161–F152": 89}, "imaginary_wavenumber_per_cm": 122, "stiff_vibrations_per_cm": [1397, 1461, 1529, 3027, 3070, 3174, 3195, 3199], "bonded_neighbours_Å": {"Al143": "O125 1.86, O130 1.95, C157 1.95, C163 2.17, H154 1.99", "F152": "Al146 1.74, Al161 2.14", "Al161": "C167 1.93, C163 2.48, F147 2.04, F152 2.14, Cl162 2.18", "C163": "H165 1.09, H164 1.09, H166 1.09, Al143 2.17, Al161 2.48"}, "bader_charges_e": {"Al143": 2.47, "F152": -0.92, "Al161": 2.42, "C163": -0.76}, "gap_eV": {"r²SCAN+rVV10": 4.06, "HSE06-D3(BJ)": 4.77}, "dipole_e_Å": 1.05, "other_bonds_since_the_reactants": "F147–Al161 formed, and Al143–H156 parted"}, {"state": "the path's end", "is": "a minimum", "energy_eV": 0.72, "lengths_Å": {"C163–Al143": 1.98, "Al161–F152": 1.88, "Al161–C163": 3.86}, "stiff_vibrations_per_cm": [1452, 1463, 1518, 2995, 3067, 3069, 3074, 3221], "bonded_neighbours_Å": {"Al143": "O125 1.90, O130 1.91, C157 1.98, C163 1.98", "F152": "Al146 1.77, Al161 1.88", "Al161": "F147 1.87, F152 1.88, C167 1.91, Cl162 2.10", "C163": "H166 1.09, H164 1.10, H165 1.10, Al143 1.98"}, "bader_charges_e": {"Al143": 2.47, "F152": -0.92, "Al161": 2.48, "C163": -0.66}, "gap_eV": {"r²SCAN+rVV10": 3.7, "HSE06-D3(BJ)": 4.49}, "dipole_e_Å": 1.22, "other_bonds_since_the_reactants": "F147–Al161 formed, and Al143–C153 and Al143–H156 parted"}, {"state": "the surface after the step", "is": "a minimum", "lengths_Å": {"C163–Al143": 1.98}, "stiff_vibrations_per_cm": [1435, 1457, 1469, 2995, 3061, 3072, 3085, 3169], "bonded_neighbours_Å": {"Al143": "O125 1.87, O130 1.93, C157 1.97, C163 1.98", "C163": "H164 1.09, H166 1.09, H165 1.10, Al143 1.98"}, "bader_charges_e": {"Al143": 2.46, "C163": -0.7}, "gap_eV": {"r²SCAN+rVV10": 2.98, "HSE06-D3(BJ)": 3.74}, "band_edges_from_the_vacuum_eV": {"r²SCAN+rVV10": {"highest_filled": -6.8, "lowest_empty": -3.83}, "HSE06-D3(BJ)": {"highest_filled": -7.41, "lowest_empty": -3.67}}, "dipole_e_Å": 0.58, "other_bonds_since_the_reactants": "Al146–C153 formed, and Al143–C153, Al143–H154 and Al143–H156 parted"}, {"state": "the leaving gas", "is": "a molecule of AlCH₃ClF", "lengths_Å": {"Al161–F152": 1.64}, "bonded_neighbours_Å": {"F152": "Al161 1.64", "Al161": "F152 1.64, C167 1.92, Cl162 2.09"}, "bader_charges_e": {"F152": -0.89, "Al161": 2.44}, "homo_lumo_gap_eV": {"r²SCAN+rVV10": 6.89, "HSE06-D3(BJ)": 7.41}}]}, "structures": {"about": "Positions in Å of the reacting groups and the atoms that hold them, with the vacuum along +z. The minima and saddles are r²SCAN+rVV10's. The slab is periodic in its plane, so two bonded atoms may be printed a cell apart.", "the path's start": "O125 6.87 0.38 14.74; O130 4.07 -0.09 14.78; Al141 8.10 8.47 15.73; Al143 5.43 0.42 15.78; Al146 4.46 5.54 15.48; F147 9.06 4.14 17.09; F152 4.47 5.70 17.11; C153 4.91 2.66 15.57; H154 5.95 2.34 15.63; H156 4.17 1.96 16.00; C157 5.59 -0.05 17.63; Al161 8.67 5.15 18.63; Cl162 7.70 6.81 17.41; C163 7.20 4.17 19.41; H164 6.41 3.97 18.68; H165 7.52 3.21 19.82; H166 6.73 4.72 20.23; C167 10.39 5.66 19.34; H168 10.96 4.79 19.65; H169 11.00 6.22 18.62; H170 10.28 6.30 20.22", "the saddle": "O125 6.91 0.31 14.82; O130 4.11 -0.05 14.84; Al141 8.06 8.67 15.52; Al143 5.56 0.34 16.08; Al146 4.49 5.40 15.50; F147 8.49 3.92 17.11; F152 4.82 4.79 17.10; C153 4.98 2.62 15.07; H154 5.52 1.77 14.69; H156 4.16 2.25 15.69; C157 5.23 -1.02 17.43; Al161 6.69 4.27 17.99; Cl162 7.13 6.36 17.55; C163 6.23 1.91 17.44; H164 6.87 2.38 16.70; H165 6.76 1.53 18.31; H166 5.27 2.36 17.68; C167 6.58 4.00 19.90; H168 7.37 3.32 20.23; H169 6.69 4.94 20.44; H170 5.63 3.54 20.18", "the path's end": "O125 6.87 0.25 14.81; O130 4.10 -0.08 14.83; Al141 8.09 8.72 15.51; Al143 5.51 0.04 16.11; Al146 4.52 5.45 15.42; F147 8.13 4.31 16.98; F152 5.08 5.32 17.09; C153 5.00 2.71 15.21; H154 5.69 1.90 15.03; H156 4.17 2.22 15.72; C157 5.18 -1.57 17.20; Al161 6.72 5.07 17.96; Cl162 7.48 7.02 17.92; C163 5.98 1.30 17.57; H164 6.73 2.05 17.28; H165 6.41 0.72 18.39; H166 5.12 1.84 17.99; C167 6.40 4.07 19.57; H168 7.08 3.23 19.67; H169 6.54 4.74 20.42; H170 5.39 3.67 19.61"}, "notes_on_the_results": {"doubts": ["By the surface after the step, Al143–C153 parted too. The equation doesn't show that, and the energies include it.", "Another proposed path, which might be lower, came to nothing in DFT. The path has a hump, beyond which no minimum was found.", "In the adsorbed complex, from which the barrier counts, the gas is bonded to Al144 and F149 and not to the reacting site. In r²SCAN+rVV10 0.30 eV of that value is its move from there to the path's start.", "This path leaves the surface 1.91 eV above its lowest form, so its reaction energy, and any rise to its products, overstate what the exchange has to cost."]}, "run_times": ["search for low forms with the learned potential PET-MAD and D3(BJ), 3 runs (157 to 163 atoms): 1,533 to 4,482 s each on 16 vCPUs (AMD EPYC, Intel Xeon).", "r²SCAN+rVV10 relaxation, with the learned potential PET-MAD choosing the steps, 14 runs (154 to 170 atoms): 52 to 509 s each on 16 vCPUs (AMD EPYC, Intel Xeon, Intel Xeon 6975P-C).", "r²SCAN+rVV10 single point, with a search for lower electronic states, 16 runs (154 to 170 atoms): 55 to 223 s each on 16 vCPUs (AMD EPYC, Intel Xeon, Intel Xeon 6975P-C).", "search for a molecule's low forms with the learned potential OrbMol-v2, 2 runs (7 to 10 atoms): 16 to 21 s each on 8 vCPUs (AMD EPYC).", "search for the step's paths with the learned potential PET-MAD and D3(BJ) (170 atoms): 9,235 s on 16 vCPUs (AMD EPYC).", "r²SCAN+rVV10 relaxation of a molecule in the DFT code, with the learned potential PET-MAD choosing the steps, 3 runs (7 to 10 atoms): 19 to 35 s each on 8 vCPUs (AMD EPYC).", "r²SCAN+rVV10 single point of a molecule in the DFT code, with a search for lower electronic states, 5 runs (7 to 10 atoms): 25 to 54 s each on 8 vCPUs (AMD EPYC).", "r²SCAN+rVV10 search for saddles and their ends in the DFT code, with the learned potential PET-MAD choosing the steps (170 atoms): 7,442 s on 16 vCPUs (AMD EPYC).", "rev-vdW-DF2 single point of a molecule in the DFT code, with a search for lower electronic states, 4 runs (7 to 10 atoms): 18 to 79 s each on 8 vCPUs (AMD EPYC, Intel Xeon).", "RPBE single point of a molecule in the DFT code, with a search for lower electronic states, 4 runs (7 to 10 atoms): 11 to 51 s each on 8 vCPUs (AMD EPYC, Intel Xeon).", "HSE06-D3(BJ) single point of a molecule in the DFT code, with a search for lower electronic states, 4 runs (7 to 10 atoms): 32 to 42 s each on 8 vCPUs (AMD EPYC).", "ωB97M-V single point of a molecule in the DFT code, with a search for lower electronic states, 2 runs (7 to 10 atoms): 50 to 183 s each on 8 vCPUs (AMD EPYC, Intel Xeon).", "rev-vdW-DF2 single point, with a search for lower electronic states, 4 runs (154 to 163 atoms): 51 to 99 s each on 16 vCPUs (AMD EPYC, AMD EPYC 9755, Intel Xeon).", "RPBE single point, with a search for lower electronic states, 4 runs (154 to 163 atoms): 38 to 88 s each on 16 vCPUs (AMD EPYC, AMD EPYC 9755, Intel Xeon).", "HSE06-D3(BJ) single point, with a search for lower electronic states (160 atoms): 24 s on one H100.", "ωB97M-V single point, with a search for lower electronic states (160 atoms): 39 s on one H100.", "rev-vdW-DF2 single points on 4 structures in the DFT code, with a search for lower electronic states (170 atoms): 339 s on 16 vCPUs (AMD EPYC).", "RPBE single points on 4 structures in the DFT code, with a search for lower electronic states (170 atoms): 912 s on 16 vCPUs (Intel Xeon).", "HSE06-D3(BJ) single points on 4 structures in the DFT code, with a search for lower electronic states (170 atoms): 63 s on one H100.", "ωB97M-V single points on 4 structures in the DFT code, with a search for lower electronic states (170 atoms): 126 s on one H100.", "r²SCAN+rVV10 force constants by finite differences in the DFT code, 5 runs (160 to 170 atoms): 992 to 2,078 s each on 16 vCPUs (AMD EPYC, Intel Xeon, Intel Xeon 6975P-C).", "r²SCAN+rVV10 force constants by finite differences in the DFT code, 2 runs (7 to 10 atoms): 121 to 255 s each on 8 vCPUs (AMD EPYC).", "HSE06-D3(BJ) single point, with a search for lower electronic states, 3 runs (154 to 163 atoms): 17 to 18 s each on one H200.", "ωB97M-V single point, with a search for lower electronic states, 3 runs (154 to 163 atoms): 31 to 42 s each on one H200.", "r²SCAN+rVV10 relaxation of a molecule in the DFT code, with the learned potential OrbMol-v2 choosing the steps, 2 runs (7 to 10 atoms): 19 to 20 s each on 16 vCPUs (AMD EPYC).", "a run of the DFT code that needed more memory, 2 runs (7 to 10 atoms): 33 to 47 s each on 8 vCPUs (AMD EPYC).", "ωB97M-V single point of a molecule in the DFT code, with a search for lower electronic states, 2 runs (7 to 10 atoms): 16 to 17 s each on one H200."]}